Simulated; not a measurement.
{"material": "Cu₂WS₄ on GaGeTe", "family": "stacked monolayers of unlike semiconductors", "design": {"first": "GaGeTe", "second": "Cu2WS4"}, "what": "The band offsets of one monolayer on another. The barrier for an electron is the second sheet's conduction edge less the first's, and for a hole the first's valence edge less the second's. Where a sheet's two faces are of different elements, the one named last faces the other sheet. A polar sheet's free structure may be given either way up. No sheet's stability was tested. Structures are Cartesian, in Å.", "method": "Each free sheet is relaxed in r²SCAN+rVV10 within its structure type, after a rough relaxation in PBEsol. Its band edges against the vacuum are HSE06's, with r²SCAN's shift by spin–orbit coupling. A slightly strained common cell, relaxed in r²SCAN+rVV10, adds the dipole that joining makes. It stands for a twisted or incommensurate stack, on which the spacing and binding depend. The sheets' mixing of states and screening of each other are left out, as are excitons, and an alloy is one ordered cell. All is in VASP, without spin polarisation.", "check_against_measurements": {"summary": "No barrier for electrons was scored against a measurement in this family. Five between dichalcogenides of Mo, W or Pt were missed by 0.07 eV on average (Baranowski 2017, Li 2021, Catanzaro 2023, Zhao 2024, Zhang 2025). The one that was found for another sheet, from MoS₂ into BN, is converted from two measurements for holes that disagree (Xing 2020, Huberich 2026), and the calculation is 1.3 eV under their mean. The barrier for holes failed its check, mostly through doubtful measurements that it missed by up to 2.8 eV, as from WSe₂ into SnS₂ (Zribi 2019). It was 0.4 to 0.5 eV too small into BN from three dichalcogenides (Ulstrup 2019, Sushko 2020, Magorrian 2022), and 0.4 too large from MoSe₂ into PbI₂ (Xiao 2020). From WS₂ into GaS it is 0.97 eV, against 0.58 for stoichiometric GaS and 0.92 for a sulphur-poor film (Lu 2021). The least change below is a guess from those misses. No binding energy was checked.", "properties": {"barrier for electrons": {"bar": "unchecked", "least_change_taken_as_resolved": "0.6 eV"}}, "failed": {"barrier for holes": "an error in a change of 1.12 eV, against a bar of 0.35 and 1.07 for predicting no change, mostly through three doubtful measurements among nine"}}, "caution": "Some of these results are doubtful; see the notes after them.", "first": {"name": "GaGeTe", "formula": "GaGeTe", "structure_type": "a honeycomb of Ge between two of GaTe", "edges_against_the_facing_vacuum_eV": {"r2SCAN": {"valence": -5.167, "conduction": -3.912}, "HSE06": {"valence": -5.391, "conduction": -3.722}, "HSE06_with_spin_orbit_shift": {"valence": -5.299, "conduction": -3.714}}, "edges_in_this_cell's_zone": ["0.07 Å⁻¹ from Γ", "Γ"], "gap_eV": 1.585, "least_direct_gap_eV": 1.588, "vacuum_rise_from_far_to_facing_side_eV": 0.0, "before_relaxing": {"symbols": ["Ga", "Ge", "Te", "Ge", "Ga", "Te"], "cell": [[4.131088, 0.0, 0.0], [-2.065544, 3.577627, 0.0], [0.0, 0.0, 22.272338]], "positions": [[0.0, 0.0, 14.005395], [0.0, 0.0, 11.530852], [0.0, 2.385085, 15.272338], [2.065544, 1.192542, 10.741486], [2.065544, 1.192542, 8.266943], [0.0, 2.385085, 7.0]]}, "relaxed": {"symbols": ["Ga", "Ge", "Te", "Ge", "Ga", "Te"], "cell": [[4.049257, 0.0, 0.0], [-2.024629, 3.50676, 0.0], [0.0, 0.0, 22.171237]], "positions": [[0.0, 0.0, 13.910005], [0.0, 0.0, 11.484491], [0.0, 2.33784, 15.171237], [2.024629, 1.16892, 10.686745], [2.024629, 1.16892, 8.261232], [0.0, 2.33784, 7.0]]}}, "second": {"name": "Cu2WS4", "formula": "Cu2WS4", "structure_type": "tetrahedra that share edges", "edges_against_the_facing_vacuum_eV": {"r2SCAN": {"valence": -5.864, "conduction": -4.085}, "HSE06": {"valence": -6.38, "conduction": -3.859}, "HSE06_with_spin_orbit_shift": {"valence": -6.376, "conduction": -3.891}}, "edges_in_this_cell's_zone": ["0.82 Å⁻¹ from Γ", "0.06 Å⁻¹ from Γ"], "gap_eV": 2.485, "least_direct_gap_eV": 2.894, "vacuum_rise_from_far_to_facing_side_eV": 0.0, "before_relaxing": {"symbols": ["Cu", "S", "S", "W", "S", "S", "Cu"], "cell": [[5.444, 0.0, 0.0], [0.0, 5.444, 0.0], [0.0, 0.0, 16.394408]], "positions": [[2.722, 0.0, 8.197204], [1.296216, 1.296216, 7.0], [4.147784, 1.296216, 9.394408], [0.0, 0.0, 8.197204], [1.296216, 4.147784, 9.394408], [4.147784, 4.147784, 7.0], [0.0, 2.722, 8.197204]]}, "relaxed": {"symbols": ["Cu", "S", "S", "W", "S", "S", "Cu"], "cell": [[5.394878, 0.0, 0.0], [0.0, 5.394878, 0.0], [0.0, 0.0, 16.58232]], "positions": [[2.697439, 0.0, 8.29116], [1.288428, 1.288428, 7.0], [4.10645, 1.288428, 9.58232], [0.0, 0.0, 8.29116], [1.288428, 4.10645, 9.58232], [4.10645, 4.10645, 7.0], [0.0, 2.697439, 8.29116]]}}, "alignment": "type II, with electrons in Cu₂WS₄ and holes in GaGeTe, 1.52 eV apart", "barriers_from_first_into_second_eV": {"electron": -0.069, "hole": 0.969}, "stack": {"principal_strains": [[0.0241, -0.0108], [0.0112, -0.0225]], "spacing_A": 3.452, "rigid_binding_meV_per_A2": 12.64, "rise_of_second_sheet_by_the_dipole_eV": 0.108, "before_relaxing": {"symbols": ["Ga", "Ge", "Te", "Ge", "Ga", "Te", "Ga", "Ge", "Te", "Ge", "Ga", "Te", "Ga", "Ge", "Te", "Ge", "Ga", "Te", "Ga", "Ge", "Te", "Ge", "Ga", "Te", "Ga", "Ge", "Te", "Ge", "Ga", "Te", "Ga", "Ge", "Te", "Ge", "Ga", "Te", "Ga", "Ge", "Te", "Ge", "Ga", "Te", "Ga", "Ge", "Te", "Ge", "Ga", "Te", "Ga", "Ge", "Te", "Ge", "Ga", "Te", "Ga", "Ge", "Te", "Ge", "Ga", "Te", "Ga", "Ge", "Te", "Ge", "Ga", "Te", "Ga", "Ge", "Te", "Ge", "Ga", "Te", "Cu", "S", "S", "W", "S", "S", "Cu", "Cu", "S", "S", "W", "S", "S", "Cu", "Cu", "S", "S", "W", "S", "S", "Cu", "Cu", "S", "S", "W", "S", "S", "Cu", "Cu", "S", "S", "W", "S", "S", "Cu", "Cu", "S", "S", "W", "S", "S", "Cu"], "cell": [[12.105616, 0.0, 0.0], [-4.435912, 14.258987, 0.0], [0.0, 0.0, 28.245557]], "positions": [[5.752278, 10.69424, 13.910005], [5.752278, 10.69424, 11.484491], [5.819062, 8.317742, 15.171237], [3.768067, 9.505991, 10.686745], [3.768067, 9.505991, 8.261232], [5.819062, 8.317742, 7.0], [7.870058, 7.129493, 13.910005], [7.870058, 7.129493, 11.484491], [7.936842, 4.752996, 15.171237], [5.885846, 5.941244, 10.686745], [5.885846, 5.941244, 8.261232], [7.936842, 4.752996, 7.0], [9.987837, 3.564747, 13.910005], [9.987837, 3.564747, 11.484491], [10.054621, 1.188249, 15.171237], [8.003626, 2.376498, 10.686745], [8.003626, 2.376498, 8.261232], [10.054621, 1.188249, 7.0], [1.717073, 10.69424, 13.910005], [1.717073, 10.69424, 11.484491], [1.783857, 8.317742, 15.171237], [-0.267138, 9.505991, 10.686745], [-0.267138, 9.505991, 8.261232], [1.783857, 8.317742, 7.0], [3.834852, 7.129493, 13.910005], [3.834852, 7.129493, 11.484491], [3.901636, 4.752996, 15.171237], [1.850641, 5.941244, 10.686745], [1.850641, 5.941244, 8.261232], [3.901636, 4.752996, 7.0], [5.952631, 3.564747, 13.910005], [5.952631, 3.564747, 11.484491], [6.019416, 1.188249, 15.171237], [3.96842, 2.376498, 10.686745], [3.96842, 2.376498, 8.261232], [6.019416, 1.188249, 7.0], [8.070411, 0.0, 13.910005], [8.070411, 0.0, 11.484491], [3.701283, 11.882489, 15.171237], [1.650288, 13.070738, 10.686745], [1.650288, 13.070738, 8.261232], [3.701283, 11.882489, 7.0], [-2.318132, 10.69424, 13.910005], [-2.318132, 10.69424, 11.484491], [-2.251348, 8.317742, 15.171237], [7.803273, 9.505991, 10.686745], [7.803273, 9.505991, 8.261232], [-2.251348, 8.317742, 7.0], [-0.200353, 7.129493, 13.910005], [-0.200353, 7.129493, 11.484491], [-0.133569, 4.752996, 15.171237], [9.921052, 5.941244, 10.686745], [9.921052, 5.941244, 8.261232], [-0.133569, 4.752996, 7.0], [1.917426, 3.564747, 13.910005], [1.917426, 3.564747, 11.484491], [1.98421, 1.188249, 15.171237], [-0.066785, 2.376498, 10.686745], [-0.066785, 2.376498, 8.261232], [1.98421, 1.188249, 7.0], [4.035205, 0.0, 13.910005], [4.035205, 0.0, 11.484491], [-0.333922, 11.882489, 15.171237], [-2.384917, 13.070738, 10.686745], [-2.384917, 13.070738, 8.261232], [-0.333922, 11.882489, 7.0], [0.0, 0.0, 13.910005], [0.0, 0.0, 11.484491], [7.736488, 11.882489, 15.171237], [5.685493, 13.070738, 10.686745], [5.685493, 13.070738, 8.261232], [7.736488, 11.882489, 7.0], [-0.629672, 9.675991, 19.954397], [1.178314, 10.349792, 21.245557], [-0.157113, 7.867059, 18.663237], [0.648612, 12.052489, 19.954397], [3.672293, 9.108426, 18.663237], [2.336866, 6.625692, 21.245557], [3.035874, 10.86424, 19.954397], [4.144852, 7.299493, 19.954397], [5.952838, 7.973295, 21.245557], [4.617411, 5.490561, 18.663237], [5.423136, 9.675991, 19.954397], [8.446817, 6.731928, 18.663237], [7.11139, 4.249194, 21.245557], [7.810398, 8.487742, 19.954397], [8.919376, 4.922996, 19.954397], [-1.378254, 5.596797, 21.245557], [9.391935, 3.114063, 18.663237], [-1.907956, 7.299493, 19.954397], [1.115725, 4.35543, 18.663237], [-0.219702, 1.872696, 21.245557], [0.479306, 6.111244, 19.954397], [1.588284, 2.546498, 19.954397], [3.39627, 3.220299, 21.245557], [2.060843, 0.737565, 18.663237], [2.866568, 4.922996, 19.954397], [5.890249, 1.978932, 18.663237], [0.118911, 13.755185, 21.245557], [5.25383, 3.734747, 19.954397], [6.362808, 0.17, 19.954397], [8.170794, 0.843801, 21.245557], [2.399455, 12.620054, 18.663237], [7.641092, 2.546498, 19.954397], [6.228861, 13.861421, 18.663237], [4.893435, 11.378687, 21.245557], [10.028354, 1.358249, 19.954397], [6.70142, 12.052489, 19.954397], [-3.59621, 12.72629, 21.245557], [7.173979, 10.243556, 18.663237], [0.31, 0.17, 19.954397], [-1.102231, 11.484923, 18.663237], [-2.437658, 9.00219, 21.245557], [-1.73865, 13.240738, 19.954397]]}, "relaxed": {"symbols": ["Ga", "Ge", "Te", "Ge", "Ga", "Te", "Ga", "Ge", "Te", "Ge", "Ga", "Te", "Ga", "Ge", "Te", "Ge", "Ga", "Te", "Ga", "Ge", "Te", "Ge", "Ga", "Te", "Ga", "Ge", "Te", "Ge", "Ga", "Te", "Ga", "Ge", "Te", "Ge", "Ga", "Te", "Ga", "Ge", "Te", "Ge", "Ga", "Te", "Ga", "Ge", "Te", "Ge", "Ga", "Te", "Ga", "Ge", "Te", "Ge", "Ga", "Te", "Ga", "Ge", "Te", "Ge", "Ga", "Te", "Ga", "Ge", "Te", "Ge", "Ga", "Te", "Ga", "Ge", "Te", "Ge", "Ga", "Te", "Cu", "S", "S", "W", "S", "S", "Cu", "Cu", "S", "S", "W", "S", "S", "Cu", "Cu", "S", "S", "W", "S", "S", "Cu", "Cu", "S", "S", "W", "S", "S", "Cu", "Cu", "S", "S", "W", "S", "S", "Cu", "Cu", "S", "S", "W", "S", "S", "Cu"], "cell": [[12.105616, 0.0, 0.0], [-4.435912, 14.258987, 0.0], [0.0, 0.0, 28.237313]], "positions": [[5.769493, 10.686271, 13.923831], [5.767513, 10.693696, 11.487859], [5.84578, 8.327472, 15.191748], [3.762581, 9.498849, 10.691834], [3.756249, 9.502434, 8.260537], [5.794654, 8.303126, 7.013766], [7.878568, 7.129787, 13.931803], [7.874403, 7.12767, 11.495341], [7.950941, 4.766237, 15.188427], [5.877616, 5.927785, 10.694403], [5.887288, 5.942561, 8.262121], [7.920672, 4.745735, 7.012662], [9.970118, 3.564076, 13.914832], [9.991675, 3.572416, 11.484507], [10.077002, 1.205847, 15.162117], [7.997107, 2.369379, 10.689254], [8.012532, 2.384292, 8.258748], [10.027656, 1.165827, 7.002548], [1.73262, 10.685099, 13.915497], [1.730109, 10.697322, 11.484928], [1.805665, 8.326051, 15.171591], [-0.273422, 9.503003, 10.693076], [-0.257618, 9.518072, 8.261378], [1.757894, 8.302121, 7.002573], [3.843913, 7.131501, 13.920358], [3.846351, 7.134642, 11.486443], [3.914553, 4.753111, 15.142121], [1.840482, 5.942701, 10.689483], [1.83684, 5.94281, 8.259619], [3.876121, 4.74203, 7.015961], [5.968861, 3.56318, 13.909517], [5.958615, 3.562308, 11.481543], [6.046696, 1.187903, 15.134356], [3.958287, 2.365799, 10.688229], [3.969952, 2.37891, 8.259189], [6.002339, 1.180151, 7.010683], [3.646792, 14.243404, 13.910098], [8.082498, 0.00248, 11.481722], [3.742479, 11.885879, 15.169833], [1.648031, 13.062463, 10.688438], [1.662816, 13.078416, 8.258338], [3.676411, 11.86077, 7.0], [-2.305724, 10.693198, 13.91802], [-2.315228, 10.690973, 11.486991], [-2.230002, 8.342802, 15.189858], [7.795512, 9.488212, 10.69207], [7.804557, 9.50474, 8.260269], [-2.266022, 8.311516, 7.010952], [-0.211491, 7.136312, 13.919903], [-0.19411, 7.138799, 11.487707], [-0.126442, 4.770313, 15.150108], [9.912838, 5.938617, 10.693435], [9.928894, 5.953441, 8.261721], [-0.160308, 4.735036, 7.006372], [1.91079, 3.578316, 13.882932], [1.921472, 3.575431, 11.462916], [2.014386, 1.21641, 15.109864], [-0.082449, 2.369883, 10.688977], [-0.082771, 2.372747, 8.259483], [1.958465, 1.175031, 7.017683], [-0.386429, 14.257511, 13.876119], [-0.397054, 14.255394, 11.458958], [-0.29353, 11.908998, 15.140021], [-2.398191, 13.053046, 10.687908], [-2.385377, 13.068938, 8.258429], [-0.349565, 11.876272, 7.010913], [7.667837, 14.259011, 13.904138], [0.006606, 0.003525, 11.47633], [7.773514, 11.911186, 15.171475], [5.675961, 13.058602, 10.68935], [5.672345, 13.063699, 8.259202], [7.711135, 11.866127, 7.01256], [-0.63149, 9.667696, 19.933111], [1.199912, 10.306564, 21.206103], [-0.191514, 7.855844, 18.591313], [0.635994, 12.04978, 19.935367], [3.698708, 9.121709, 18.594249], [2.306753, 6.671384, 21.216285], [3.028762, 10.871412, 19.902666], [4.129931, 7.317882, 19.949751], [5.961199, 7.951892, 21.212219], [4.60876, 5.49621, 18.647748], [5.420698, 9.680807, 19.908202], [8.473455, 6.743781, 18.592622], [7.120635, 4.287284, 21.219912], [7.806315, 8.477657, 19.925791], [8.926339, 4.918888, 19.908371], [-1.360096, 5.555402, 21.19139], [9.35293, 3.097593, 18.58686], [-1.910476, 7.296217, 19.908392], [1.174778, 4.362779, 18.602687], [-0.247298, 1.913186, 21.206135], [0.481825, 6.11387, 19.909229], [1.589836, 2.552825, 19.947986], [3.4079, 3.197025, 21.23462], [2.054365, 0.72188, 18.655851], [2.8747, 4.932597, 19.938139], [5.893314, 2.006181, 18.640334], [0.108603, 13.785186, 21.237313], [5.258727, 3.747088, 19.97448], [6.3462, 0.174774, 19.941923], [8.186541, 0.80583, 21.201214], [2.332664, 12.618554, 18.593983], [7.640541, 2.548365, 19.92051], [6.275102, 13.86619, 18.593961], [4.875439, 11.422856, 21.188905], [10.025109, 1.347647, 19.902462], [6.709239, 12.047311, 19.914586], [-3.597226, 12.684996, 21.225607], [7.147225, 10.22342, 18.596853], [0.311034, 0.168488, 19.933513], [-1.100462, 11.492019, 18.644673], [-2.455331, 9.029293, 21.205562], [-1.742111, 13.234206, 19.979152]]}}, "notes_on_the_results": {"warnings": ["One barrier is too near zero for this method to settle the type of alignment."]}, "run_times": ["r²SCAN+rVV10 relaxation of a free sheet in VASP, on 8×8 k-points (6 atoms): 556 s on 16 vCPUs (AMD EPYC).", "r²SCAN and HSE06 bands of a free sheet in VASP, on 12×12 k-points (6 atoms): 1,013 s on 16 vCPUs (AMD EPYC).", "r²SCAN bands of a free sheet with spin–orbit coupling in VASP, on 24×24 k-points (6 atoms): 362 s on 16 vCPUs (AMD EPYC).", "r²SCAN+rVV10 relaxation of a free sheet in VASP, on 6×6 k-points (7 atoms): 570 s on 16 vCPUs (AMD EPYC).", "r²SCAN and HSE06 bands of a free sheet in VASP, on 10×10 k-points (7 atoms): 1,432 s on 16 vCPUs (AMD EPYC).", "r²SCAN bands of a free sheet with spin–orbit coupling in VASP, on 20×20 k-points (7 atoms): 1,313 s on 16 vCPUs (Intel Xeon).", "r²SCAN+rVV10 search for the stack's spacing in VASP, on 2×2 k-points (114 atoms): 2,049 s on 60 vCPUs (AMD EPYC).", "r²SCAN+rVV10 relaxation of the stack in VASP, on 2×2 k-points, 3 runs (114 atoms): 3,717 to 5,191 s each on 60 vCPUs (AMD EPYC, Intel Xeon).", "r²SCAN+rVV10 energy and dipole of the stack in VASP, on 2×2 k-points (114 atoms): 1,366 s on 60 vCPUs (Intel Xeon).", "r²SCAN+rVV10 energy and dipole of the stack's lower sheet in VASP, on 2×2 k-points (72 atoms): 1,391 s on 60 vCPUs (Intel Xeon).", "r²SCAN+rVV10 energy and dipole of the stack's upper sheet in VASP, on 2×2 k-points (42 atoms): 423 s on 60 vCPUs (Intel Xeon)."]}